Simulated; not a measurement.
{"formula": "La4FeSn8", "space_group": "Pmm2", "property": "electric field gradients and quadrupole couplings", "method": {"name": "r²SCAN", "program": "dft", "known_error": "In our tests on 74 crystals, none a known magnet or with a U, 83 quadrupole couplings lay typically 10% from the measured ones, but small ones can be far off, and in four salts with nearly degenerate d orbitals Fe's Mössbauer splittings were mostly 1.6 to 3 times too large."}, "notes": ["The gradients are for atoms at rest. Vzz is the tensor's principal value of largest size. A coupling is the size of eQVzz/h, for the isotope's tabulated quadrupole moment Q (Stone, IAEA, INDC(NDS)-0833, 2021). A site's number counts its element's sites in the structure's order.", "Spin–orbit coupling is left out, which can move the gradients at and beside Sn. In our tests it moved some heavy elements' by next to nothing, and Bi's in Bi₂Se₃ by over half.", "The gradients are those of the magnetic state, whose order, uneven filling of the orbitals or slight distortion can give a site a gradient or an asymmetry that the structure's symmetry forbids. Where it makes a site's atoms differ, the largest is given. An NQR line leaves out the hyperfine field of that order, which would split it.", "The remaining notes are on the crystal's structure and ground state.", "r²SCAN puts the magnetic metals Cr, Fe and Co too low in energy beside many of their compounds, so one that has been made can seem unstable, most of all where that element is among its competing phases.", "r²SCAN can give a metal moments that are too large, or that the real one lacks, and can choose the wrong order."], "caution": "Some of these results are doubtful; see the notes after them.", "values": {"sites": {"La1": {"Vzz_1e21_V_per_m2": -3.13, "asymmetry": 0.02, "Vzz_axis": "along a", "isotope": "139La", "quadrupole_coupling_size_MHz": 15.6, "highest_NQR_line_MHz": 3.34}, "La2": {"Vzz_1e21_V_per_m2": -2.11, "asymmetry": 0.12, "Vzz_axis": "along a", "isotope": "139La", "quadrupole_coupling_size_MHz": 10.5, "highest_NQR_line_MHz": 2.24}, "La3": {"Vzz_1e21_V_per_m2": -2.2, "asymmetry": 0.45, "Vzz_axis": "along a", "isotope": "139La", "quadrupole_coupling_size_MHz": 11.0, "highest_NQR_line_MHz": 2.3}, "La4": {"Vzz_1e21_V_per_m2": 3.59, "asymmetry": 0.83, "Vzz_axis": "along c", "isotope": "139La", "quadrupole_coupling_size_MHz": 17.9, "highest_NQR_line_MHz": 3.55}, "Fe": {"Vzz_1e21_V_per_m2": 1.33, "asymmetry": 0.62}, "Sn1": {"Vzz_1e21_V_per_m2": -20.6, "asymmetry": 0.08}, "Sn2": {"Vzz_1e21_V_per_m2": -8.27, "asymmetry": 0.79}, "Sn3": {"Vzz_1e21_V_per_m2": -18.2, "asymmetry": 0.65}, "Sn4": {"Vzz_1e21_V_per_m2": 22.3, "asymmetry": 0.5}, "Sn5": {"Vzz_1e21_V_per_m2": -22.6, "asymmetry": 0.51}, "Sn6": {"Vzz_1e21_V_per_m2": 26.3, "asymmetry": 0.36}, "Sn7": {"Vzz_1e21_V_per_m2": -16.2, "asymmetry": 0.66}, "Sn8": {"Vzz_1e21_V_per_m2": -22.7, "asymmetry": 0.07}}}, "structure": {"cell": {"a": 4.504, "b": 4.633, "c": 17.727}, "sites": [["La", "1a", 0, 0, 0], ["La", "1b", 0, 0.5, 0.4984], ["La", "1c", 0.5, 0, 0.2067], ["La", "1d", 0.5, 0.5, 0.7074], ["Fe", "1a", 0, 0, 0.7918], ["Sn", "1a", 0, 0, 0.3559], ["Sn", "1a", 0, 0, 0.6467], ["Sn", "1b", 0, 0.5, 0.1595], ["Sn", "1b", 0, 0.5, 0.8605], ["Sn", "1c", 0.5, 0, 0.5387], ["Sn", "1c", 0.5, 0, 0.8624], ["Sn", "1d", 0.5, 0.5, 0.0512], ["Sn", "1d", 0.5, 0.5, 0.349]], "relaxed_in": "r²SCAN", "starting_structure": "a calculated one from the Alexandria database"}, "ground_state": {"method": "r²SCAN", "program": "dft", "energy_above_hull_meV_per_atom": 39, "magnetic_order": "antiferromagnetic"}, "notes_on_the_results": {"notes": ["At Fe, Sn1, Sn2, Sn3, Sn4, Sn5, Sn6, Sn7 and Sn8, a coarser mesh of k-points may change the gradient by up to a quarter, or by 0.04 × 10²¹ V/m² where it is small.", "Where the asymmetry is near 1, Vzz's sign and axis say little."]}, "run_times": {"this_property": ["r²SCAN single point with electric field gradients, 2 runs (26 atoms, spin-polarised): 98 s (80 k-points) and 3.6 min (128 k-points) on 16 vCPUs."]}}